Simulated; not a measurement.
{"formula": "Ca2TiSnSi2O10", "space_group": "P-1", "property": "point defect", "of": {"defect": "Ti vacancy"}, "method": {"name": "r²SCAN supercell at one k-point, searched from several starting structures in PBEsol, corrected for its size, and set against HSE06's band edges", "program": "VASP 6.6.1, with our DFT code for the band edges and the permittivity, and pydefect 0.10.1 for the correction"}, "notes": ["Charges from +4 to −4 were calculated, in a supercell of 80 atoms whose images lie 10.1 Å apart. There, at one mean-value k-point, away from Γ, VASP relaxed 77 defect structures with PBEsol, and then, with r²SCAN, the best at each charge that the defect held. A relaxation stops, often at its first step in the second functional, once it is predicted to gain under 4 meV more in the first or 8 meV in the second, and that gain is counted. One that runs out of steps may have up to 50 meV left. The size correction (after Kumagai and Oba) uses a static permittivity of 11 to 21 by axis.", "At a charge of −2 or above, the vacancy's holes can bond the anions around it in many ways. So further starting structures brought those anions together, or moved one towards the empty site. The most promising new structures, if any, were also relaxed in r²SCAN, and count where it finds them clearly lower. A still lower one isn't ruled out.", "Each charge's spin was chosen at a k-point that splits degenerate levels, and in PBEsol unless another came close there, so a higher one may be the true one. Only the nearest neighbours are listed, so longer bonds may be left out.", "The remaining notes are on the crystal's structure and ground state.", "In a wide-gap oxide of Ti, V, Nb, Ta, Mo or W, the gap in r²SCAN is typically 0 to 15% below the measured edge of absorption, by our tests."], "caution": "Some of these results are doubtful; see the notes after them.", "values": {"stable_charges": null, "transition_levels": null, "formation_energy_with_fermi_level_at_valence_band_top_eV": null, "formation_energy_with_fermi_level_in_mid_gap_eV": null}, "structure": {"cell": {"a": 5.462, "b": 5.534, "c": 7.132, "alpha": 104.47, "beta": 103.35, "gamma": 106.02}, "sites": [["Ca", "2i", 0.3334, 0.6666, 0.2245], ["Ti", "1a", 0, 0, 0], ["Sn", "1b", 0, 0, 0.5], ["Si", "2i", 0.3211, 0.6837, 0.7513], ["O", "2i", 0.0799, 0.9243, 0.2405], ["O", "2i", 0.1001, 0.6843, 0.8735], ["O", "2i", 0.2682, 0.3871, 0.5994], ["O", "2i", 0.3222, 0.8879, 0.6206], ["O", "2i", 0.386, 0.2418, 0.0783]], "relaxed_in": "r²SCAN", "starting_structure": "a calculated one from the Materials Project"}, "ground_state": {"method": "r²SCAN", "program": "our DFT code", "energy_above_hull_meV_per_atom": 1, "magnetic_order": "none"}, "notes_on_the_results": {"notes": ["The band edges are HSE06's, by our DFT code, 5.0 eV apart. Aligned by the mean electrostatic potential, HSE06's valence-band top lies 0.78 eV below r²SCAN's, and its conduction-band bottom 0.61 eV above r²SCAN's, whose gap is 3.66 eV with the supercell's settings. These values leave out spin–orbit coupling, which hardly changes the ground state's gap. Unless it is said below, a deep level stays put while those edges move, so its depth changes by that edge's shift.", "The defect's levels aren't settled, since at a charge of −3 a run didn't finish or didn't settle.", "The study goes on without counting those runs of the defect, so none of the numbers below is settled. As the Fermi level rises through the gap, the defect's charge goes from +4 to +3, then +2, then +1, then −1, then −2, then −3, then −4. (+4/+3) lies 0.61 eV above the valence-band top and 4.44 eV below the conduction-band bottom. (+3/+2) lies 0.64 eV above the valence-band top and 4.41 eV below the conduction-band bottom. (+2/+1) lies 1.24 eV above the valence-band top and 3.81 eV below the conduction-band bottom. (+1/−1) lies 2.00 eV above the valence-band top and 3.05 eV below the conduction-band bottom. It takes more than one electron at once (negative U), and there the charge 0 lies 0.18 eV higher. (−1/−2) lies 2.04 eV above the valence-band top and 3.01 eV below the conduction-band bottom. (−2/−3) isn't settled: it comes out 2.50 eV above the valence-band top and 2.55 eV below the conduction-band bottom, but would move towards the trapped hole's level by as much as that one is too deep. The crossing (−2/−4) doesn't depend on that, and lies 3.00 eV above the valence-band top. (−3/−4) lies 3.51 eV above the valence-band top and 1.54 eV below the conduction-band bottom: its hole traps itself on a single O (one with 1 Ca and 1 Sn neighbours). That comes from the closed shell's own orbital, counted from the band edge, which avoids the self-interaction that spreads such a carrier. This level moves with that edge, so HSE06's shift is no part of its depth.", "At a charge of −4, its 6 nearest O (at first 1.85 to 2.03 Å away) move by up to 0.5 Å outwards. At a charge of −2, with two unpaired electrons and 87% of the atoms' spin on two O, its 6 nearest O (at first 1.85 to 2.03 Å away) move by up to 0.4 Å outwards and 0.1 Å inwards. At a charge of −1, with one unpaired electron and 79% of the atoms' spin on one O, one O atom nearby moves 1.0 Å, and then has 1 O at 1.47 Å and 1 Si at 1.70 Å, while one other O atom moves 0.6 Å. At a charge of +1, with one unpaired electron and 81% of the atoms' spin on two O, one O atom nearby moves 2.0 Å, into the empty site, and then has 1 O at 1.31 Å, while one other O atom moves 1.1 Å, and 3 atoms have between them formed 2 O–O bonds of 1.31 to 1.47 Å. At a charge of +2, one O atom nearby moves 1.7 Å, into the empty site, and then has 2 O at 1.40 to 1.50 Å, while one other O atom moves 1.1 Å, and 4 atoms have between them formed 3 O–O bonds of 1.40 to 1.50 Å. At a charge of −3 the defect has the trapped hole. 87% of its orbital is on one O. The O's bond to Sn, of 1.88 Å, lengthens by 0.09 Å, and its bond to Ca, of 2.11 Å, lengthens by 0.17 Å. The O moves 0.21 Å relative to those neighbours.", "Formation energy, not settled: 6.44 eV with the Fermi level in mid-gap (2.99 eV at the valence-band top and −2.67 eV at the conduction-band bottom), under the conditions of growth that favour the defect most, with a chemical potential, counted from the element at 0 K, of −8.00 eV for Ti, in equilibrium with O₂ gas at 1000 K and 1 bar, solid CaTiSiO₅ from the Materials Project and solid CaSiO₃ from the Materials Project. Under the conditions that favour it least, it costs 3.43 eV more. Where the energy is below zero, the defect would form until it had moved the Fermi level. These energies put the crystal 1 meV per atom above its competing phases of other formulas, which is within the functional's error, so it is taken as level with them, which narrows the chemical potentials' range or fixes them.", "At a charge of +1 the defect can capture an electron from the conduction-band bottom, which frees 2.86 eV. Its luminescence isn't settled, since its levels aren't, so these numbers are only for information. The atoms then rearrange, by 15.8 amu^½ Å in mass-weighted distance, and give 1.67 eV to phonons, so the emission peaks at 1.19 eV. Of that relaxation, 0.43 eV is the correction for the cell's size, mostly for the ions' polarisation beyond it. The motion and its forces are only those within the cell. An atom moves by 1.5 Å or more, so that distance is too long if a like site lies nearer. By the forces that set off that motion, the phonons' mean energy is 67 meV, and so the Huang–Rhys factor is 25. That makes the band 0.79 eV wide at half its height in the cold, and 0.85 eV at 300 K. The two states' parabolas cross 0.21 eV up, which is the classical barrier to capture without light. Any error in HSE06's gap passes into these energies. This capture is at the level (+1/0), 2.18 eV above the valence-band top and 2.86 eV below the conduction-band bottom. That isn't among the levels above, since the state at a charge of 0 misses being stable by 0.18 eV where it comes nearest. In that state, its 6 nearest O (at first 1.85 to 2.03 Å away) move by up to 0.4 Å outwards and 0.3 Å inwards, and 4 atoms have between them formed 2 O–O bonds of 1.48 Å."], "on_the_method": {"known_error": "This sort of defect wasn't checked systematically, but donors' levels deeper than 0.1 eV were 0.4 eV from measured ones on average, and anion vacancies' 0.6 eV; formation energies were 0.5 eV off for Schottky and Frenkel pairs, nearly all in halides, and a like calculation of neutral oxygen vacancies was 0.8 eV off."}}, "run_times": {"this_property": ["Our DFT code, r²SCAN single point (16 atoms, 60 k-points): 14 s on 4 vCPUs (Intel Xeon).", "Our DFT code, HSE06 single point with band energies (16 atoms, 36 k-points, bands at 6 k-points): 74 s on 16 vCPUs (AMD EPYC).", "Our DFT code, r²SCAN single point with band energies (16 atoms, 120 k-points, bands at 4 k-points): 10 s on 16 vCPUs (AMD EPYC).", "Our DFT code, r²SCAN DFPT Γ-point phonons, permittivity and Born charges with their ground state (16 atoms, 60 k-points, further k-points of its own for the field's response): 32 s on 16 vCPUs (AMD EPYC).", "pydefect, finite-size charge corrections, 82 runs: 2 to 5 s each on 4 vCPUs, summing to 3.7 min.", "Its runs, timed or not, include those on the perfect crystal, and any on an element, but not those behind its hull of competing phases."]}}